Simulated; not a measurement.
{"formula": "Fe2Co5Ir", "space_group": "I4/mmm", "property": "orbital make-up of the electronic states", "method": {"name": "r²SCAN, with Löwdin's projections of the states", "program": "our DFT code", "known_error": "In our tests on 61 crystals, our DFT code and VASP agreed within 0.05 eV on a centre and 1 point on a share nine times in ten, but another choice of orbitals often changes a share by 10 to 60% of itself, and typically moves a centre by 0.1 eV, or by 0.3 for an early metal's d and 0.7 for a metal's p."}, "notes": ["Our DFT code projects the states on free atoms' orbitals, made orthogonal by Löwdin's method, and our own script averages over energy, so counts and shares are approximate.", "A shell's centre is the mean energy of the middle 80% of its filled states, over all its element's atoms, and its marks are the means around their 10% and 90% points. Its count includes its share of the bonds, so a formally empty shell has one too.", "Energies are from the Fermi level, and states are counted down to −12 eV. A shell may have gaps between its marks, so its centre is a mean and needn't be a level. Weight in a distant band can pull a mark far out, and the centre too.", "Densities of states are of both spins, and are converged to about 5%, except beside narrow peaks and in dips. Those at the Fermi level are averaged over about 0.1 eV, so beside a steep edge they take in its tail.", "The rest of the states lies in shells that aren't named, such as most elements' outer s, or in no orbital, as between the atoms. Most metals' empty p shells aren't projected on, so their neighbours' counts and shares take in part of that weight.", "These states are calculated without spin–orbit coupling, which would split Ir 5d.", "The remaining notes are on the crystal's structure and ground state.", "r²SCAN puts the magnetic metals Cr, Fe and Co too low in energy beside many of their compounds, so one that has been made can seem unstable, most of all where that element is among its competing phases.", "The magnetic orders were compared without spin–orbit coupling, which is strong on Ir, and can change which is lowest.", "r²SCAN can give a metal moments that are too large, or that the real one lacks, and can choose the wrong order."], "values": {"filled_shells": {"Fe 3d": {"electrons_per_atom": 6.7, "centre_eV": -3.35, "lower_mark_eV": -5.4, "upper_mark_eV": -1.6}, "Co 3d": {"electrons_per_atom": 7.7, "centre_eV": -3.04, "lower_mark_eV": -5.2, "upper_mark_eV": -1.2}, "Ir 5d": {"electrons_per_atom": 8.1, "centre_eV": -3.72, "lower_mark_eV": -5.9, "upper_mark_eV": -1.1}}, "states_at_the_fermi_level_per_eV_per_atom": 0.64, "mean_states_per_eV_per_atom_in_ranges_from_the_fermi_level": {"−1.5 to 0 eV": 0.69, "−0.3 to 0 eV": 0.69, "0 to 0.3 eV": 0.67, "0 to 1.5 eV": 1.12}, "shares_at_the_fermi_level_percent": {"Co 3d": 64, "Ir 5d": 12, "Fe 3d": 12, "the rest": 12}, "states_at_the_fermi_level_per_eV_per_atom_of_its_element": {"Fe 3d": 0.31, "Co 3d": 0.65, "Ir 5d": 0.63}}, "structure": {"cell": {"a": 3.978, "c": 11.817}, "sites": [["Fe", "4e", 0, 0, 0.2492], ["Co", "2a", 0, 0, 0], ["Co", "8g", 0, 0.5, 0.1309], ["Ir", "2b", 0, 0, 0.5]], "relaxed_in": "r²SCAN", "starting_structure": "a calculated one from the Alexandria database"}, "ground_state": {"method": "r²SCAN", "program": "our DFT code", "energy_above_hull_meV_per_atom": 22, "magnetic_order": "ferromagnetic"}, "notes_on_the_results": {"notes": ["Within 1.5 eV of the Fermi level the density of states, per eV and atom and averaged over about 0.1 eV, is highest (1.97) at +1.40 eV. Within 1.5 eV of the Fermi level it is lowest (0.31) at −0.70 eV."]}, "run_times": {"this_property": ["Our DFT code, r²SCAN single point with density of states (8 atoms, 10×10×10 k-mesh, 17×17×17 k-mesh for the density of states, spin-polarised): 47 s on 16 vCPUs (AMD EPYC)."]}}